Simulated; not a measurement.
{"formula": "Ba2CeSnO6", "space_group": "Fm-3m", "property": "Mössbauer parameters", "of": {"nucleus": "119Sn"}, "method": {"name": "r²SCAN", "program": "dft", "known_error": "In our tests its isomer shifts missed 27 measured ones by 0.12 mm/s on average, and its splittings were typically a quarter off, and too large for tin(II)."}, "notes": ["The parameters are for atoms at rest. Velocities are for the γ ray of 23.87 keV.", "The isomer shift is against CaSnO₃ or SnO₂, from the density at the nucleus by a straight line that is fitted to the measured shifts of 27 sites. How well it ranks similar crystals hasn't been tested.", "The values leave out spin–orbit coupling.", "The remaining notes are on the crystal's structure and ground state.", "The gap in r²SCAN is typically 20 to 30% too narrow, by our tests."], "values": {"sites": {"Sn": {"isomer_shift_mm_per_s": 0.16, "quadrupole_splitting_mm_per_s": 0}}}, "structure": {"cell": {"a": 8.571}, "sites": [["Ba", "8c", 0.25, 0.25, 0.25], ["Ce", "4a", 0, 0, 0], ["Sn", "4b", 0.5, 0.5, 0.5], ["O", "24e", 0.259, 0, 0]], "relaxed_in": "r²SCAN", "starting_structure": "a calculated one from the Alexandria database"}, "ground_state": {"method": "r²SCAN", "program": "dft", "energy_above_hull_meV_per_atom": 0, "magnetic_order": "none"}, "notes_on_the_results": {"notes": ["By Löwdin's projections, Sn's valence shell holds 0.79 s and 1.53 p electrons. These counts move charge from anions to cations, so they compare only between sites with like neighbours, and to about 0.03 electron. In a few test crystals an s electron was worth about +3.6 mm/s of shift, and a p electron −0.4."]}, "run_times": {"this_property": ["r²SCAN single point with electric field gradients (10 atoms, 6×6×6 k-mesh): 6 s on 4 vCPUs (Intel Xeon).", "r²SCAN single point (10 atoms, 6×6×6 k-mesh): 7 s on 4 vCPUs (Intel Xeon).", "Together these used 52 vCPU-seconds."]}}